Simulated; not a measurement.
{"formula": "Mg2RhAu", "space_group": "P4/mmm", "property": "electron–phonon coupling and superconductivity", "method": {"name": "Harmonic phonons and their coupling to the electrons by linear response in PBEsol, with spin–orbit coupling, and then the isotropic Eliashberg equations, with an assumed μ* of 0.13, the conventional value (arXiv:cond-mat/9604124), which we take at the phonons' root mean square energy", "program": "dft", "known_error": "In our tests on 11 heavy superconductors it gave 0.4 to 3.4 times the measured transition temperatures, and typically 0.8 times."}, "notes": ["The mesh of phonons stands for a supercell 11 Å wide. The electrons' smearing of 0.4 eV, with which the phonons were calculated, can hide a weak charge-density wave. For the sums over the Fermi surface, the phonons and their coupling were interpolated onto a much denser mesh.", "A transition temperature of zero means that none was found down to 0.1 K.", "It's in PBEsol since we don't run r²SCAN's linear response with spin–orbit coupling."], "caution": "Some of these results are doubtful; see the notes after them.", "values": {"electron_phonon_coupling_lambda": 0.16, "lambda_by_the_element_that_moves": {"Mg": 0.04, "Rh": 0.04, "Au": 0.08}, "three_lowest_branches_share_of_lambda_percent": 55, "most_strongly_coupled_share_of_the_zone_that_gives_half_of_lambda_percent": 39, "superconducting_temperature_K": 0.0, "superconducting_temperature_at_other_mu_star_K": {"0.10": 0, "0.16": 0}, "superconducting_temperature_anisotropic_K": 0.0, "sommerfeld_coefficient_with_phonon_enhancement_mJ_per_K2_per_mol_of_formula_units": 3.2, "states_of_both_spins_at_fermi_level_per_eV_per_atom": 0.29, "plasma_energy_eV": 5.0, "root_mean_square_fermi_speed_1e6_m_per_s": 0.72, "coupling_weighted_logarithmic_mean_phonon_energy_meV": 12, "coupling_weighted_root_mean_square_phonon_energy_meV": 18, "lambda_times_mean_square_phonon_energy_meV2": 52, "phonon_energy_below_which_half_of_lambda_lies_meV": 9.4, "highest_phonon_energy_meV": 44}, "structure": {"cell": {"a": 3.238, "c": 6.075}, "sites": [["Mg", "2g", 0, 0, 0.234], ["Rh", "1c", 0.5, 0.5, 0], ["Au", "1d", 0.5, 0.5, 0.5]], "relaxed_in": "r²SCAN", "starting_structure": "a calculated one from the Open Quantum Materials Database"}, "ground_state": {"method": "r²SCAN", "program": "dft", "energy_above_hull_meV_per_atom": 0, "magnetic_order": "none"}, "notes_on_the_results": {"notes": ["The values aren't for the structure given, but for the one to which it relaxes again in PBEsol without spin–orbit coupling, where its volume is 1.0% smaller.", "With an eighth of the points on the mesh for the Fermi surface, λ comes out 3% higher. The density of states on the mesh for the Fermi surface is 3% below the converged one, so λ is probably about as much too low. The figure that is given for the states at the Fermi level is the converged one, and not the mesh's. The phonons' own mesh wasn't refined. At q = (0, 0, 0.5), q = (0.5, 0, 0), q = (0.5, 0, 0.5) and q = (0.5, 0.5, 0) in the reciprocal axes of the cell that is given, where a distortion would double the primitive cell, the phonons are merely interpolated, so an instability there could be missed.", "The remaining notes are on the crystal's structure and ground state.", "Learned potentials relaxed some other structures of this formula and put them higher, and DFT didn't calculate them, so one may still be lower."]}, "run_times": {"this_property": ["PBEsol single point (4 atoms, 150 k-points): 4 s on 4 vCPUs (Intel Xeon).", "PBEsol relaxation, 2 runs (4 atoms): 9 s (576 k-points, 6 steps) and 23 s (3,388 k-points, 4 steps) on 4 vCPUs (Intel Xeon).", "PBEsol+SOC DFPT electron–phonon coupling with its ground state, Boltzmann resistivity and Eliashberg equations (4 atoms, 486 k-points, 18-point q-mesh, 9,216-point fine k- and q-mesh): 56 min on 60 vCPUs (Intel Xeon).", "Together these used 56 vCPU-hours."]}}